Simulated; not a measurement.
{"formula": "Hf2Cr3Si", "space_group": "P6_3/mmc", "property": "Bader charges", "method": {"name": "r²SCAN, with Bader's analysis of the density", "program": "our DFT code", "known_error": "In our tests on over 100 crystals, our DFT code's and VASP's mean charges of an element differed by 0.01 e in the median, and by about 0.3 e at most, in perchlorates, where our DFT code's match a calculation with all the electrons."}, "notes": ["Sites are numbered by element in the order of the structure's list, and are given only where an element's atoms differ by 0.05 e or more.", "A range is over the atoms of one site, which the magnetic order or its distortion makes unlike.", "A Bader charge is not an oxidation state: in a salt it's usually smaller, and in an alloy it also counts how the atoms share the space.", "Our own script averages the atoms' charges, and gives any maximum of the density on a bond between two like atoms of a non-metal or metalloid to those atoms.", "Electrons between the atoms, as in an electride, count as an atom's unless the density has a maximum there.", "The values leave out spin–orbit coupling.", "The remaining notes are on the crystal's structure and ground state.", "r²SCAN puts the magnetic metals Cr, Fe and Co too low in energy beside many of their compounds, so one that has been made can seem unstable, most of all where that element is among its competing phases.", "r²SCAN can give a metal moments that are too large, or that the real one lacks, and can choose the wrong order."], "caution": "The crystal's structure or ground state is in some doubt; see the notes after the results.", "structure": {"cell": {"a": 5.03, "c": 8.219}, "sites": [["Hf", "4f", "1/3", "2/3", 0.0646], ["Cr", "6h", 0.8265, 0.653, 0.25], ["Si", "2a", 0, 0, 0]], "relaxed_in": "r²SCAN", "starting_structure": "a calculated one from the Materials Project"}, "values": {"mean_charges_e": {"Hf": 1.25, "Cr": -0.38, "Si": -1.37}, "charges_of_unlike_sites_e": {"Cr": {"from": -0.41, "to": -0.32}}, "mean_basin_volumes_Å3": {"Hf": 14.4, "Cr": 14.3, "Si": 18.4}}, "ground_state": {"method": "r²SCAN", "program": "our DFT code", "energy_above_hull_meV_per_atom": 171, "magnetic_order": "antiferromagnetic"}, "notes_on_the_results": {"notes": ["The remaining notes are on the crystal's structure and ground state.", "In its magnetic order, a distortion shifts atoms by up to 0.02 Å, which is averaged out in the structure that is given."]}, "run_times": {"this_property": ["Our DFT code, r²SCAN single point with Bader charges (12 atoms, 500 k-points, spin-polarised): 3.5 min on 16 vCPUs (Intel Xeon)."]}}